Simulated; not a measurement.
{"formula": "VO2", "space_group": "C2/m", "property": "magnetic ordering temperature, exchange couplings and magnons", "method": {"name": "r²SCAN+U (U = 1 eV on V) fit to collinear orders' energies, with a classical Monte Carlo", "program": "The DFT code and UppASD 6.0.2", "known_error": "On oxides and fluorides with a U it was mostly too low, and came within a quarter of the measured ordering temperature for 7 of 9 in our first test but only 1 of 11 in a second, where it gave 0.1 to 2 times the measured one, and it was far too high for a ferromagnetic iodide."}, "notes": ["These values belong to the calculated collinear order, which may well not be the real one, and another order would have others.", "The couplings are from the energies of collinear orders, with the relaxed crystal held. 25 runs were made, in cells of up to 24 atoms. The k-meshes have 80 to 160 points.", "The Curie–Weiss temperature is much rougher than an ordering temperature, and can have the wrong sign where couplings compete.", "A coupling's neighbours are the number of such pairs that an atom of its first site has, on average.", "With the same couplings, quantum spins S would have mean-field and Curie–Weiss temperatures (S + 1)/S times as large as these classical ones.", "With a U the couplings and magnons may still be too strong. Classical spins order too low, which can hide that in the temperature.", "An element's sites are numbered as they come in the structure.", "The remaining notes are on the crystal's structure and ground state.", "A real form can lie above another if it is made at high pressure or temperature. DFT can also misrank two forms, as r²SCAN puts rutile above anatase, and hcp Co above bcc.", "r²SCAN+U can choose the wrong magnetic order, or give one to a crystal that really has none.", "A U can give moments to a compound with one d electron that really has none, as it does the metal SrVO₃, and VO₂, whose ions really pair."], "caution": "Some of these results are doubtful; see the notes after them.", "values": {"curie_temperature_K": 74, "mean_field_temperature_K": 111, "curie_weiss_temperature_K": 111, "model_keeps_the_order": true, "magnon_bandwidth_meV": 108, "spin_wave_stiffness_meV_Å2": 65, "exchange_stiffness_pJ_per_m": 0.87, "mean_spins_with_what_they_induce_μB": {"V1": 1.0, "V2": 1.0}, "chief_couplings": [{"pair": "V1–V1", "distance_Å": 2.87, "neighbours": 1, "J_meV": -4.17}, {"pair": "V1–V1", "distance_Å": 3.12, "neighbours": 1, "J_meV": 3.74}, {"pair": "V2–V2", "distance_Å": 3.0, "neighbours": 2, "J_meV": 1.21}, {"pair": "V2–V2", "distance_Å": 4.29, "neighbours": 1, "J_meV": 3.27}, {"pair": "V2–V2", "distance_Å": 4.59, "neighbours": 1, "J_meV": -1.93}, {"pair": "V1–V2", "distance_Å": 3.44, "neighbours": 2, "J_meV": 3.55}, {"pair": "V1–V2", "distance_Å": 3.46, "neighbours": 2, "J_meV": 2.23}, {"pair": "V1–V2", "distance_Å": 3.49, "neighbours": 2, "J_meV": 5.22}, {"pair": "V1–V2", "distance_Å": 3.56, "neighbours": 2, "J_meV": 2.53}]}, "measured": ["Measurements find no magnetic order, down to 10 K, by magnetic susceptibility, on a polycrystal, for the crystal whose published structure has space group P2_1/c (Zhang et al., Scientific Reports, 2018).", "Measured on V2O4 (rutile, P42/mnm): Curie-Weiss temperature -720 K (magnetic susceptibility).", "Measured on VO2 (P42/mnm): Curie-Weiss temperature -629 K (fit above the metal-insulator transition)."], "structure": {"cell": {"a": 8.878, "b": 5.993, "c": 4.458, "beta": 90.48}, "sites": [["V", "4g", 0, 0.2396, 0], ["V", "4i", 0.2582, 0, 0.4866], ["O", "4i", 0.0972, 0, 0.7979], ["O", "4i", 0.3956, 0, 0.1997], ["O", "8j", 0.149, 0.2561, 0.2984]], "relaxed_in": "r²SCAN+U (U = 1 eV on V)", "starting_structure": "a calculated one from the Materials Project"}, "ground_state": {"method": "r²SCAN+U", "program": "dft", "energy_above_hull_meV_per_atom": 9, "magnetic_order": "ferromagnetic", "kind_of_order_is_decided_in_this_method": false}, "notes_on_the_results": {"notes": ["They are fitted to E = −Σ J e·e over pairs of unit vectors, so a positive J favours parallel spins. There are 16 couplings, out to 5.4 Å, which take in those of longer bonds. Of the couplings, 7 are too small to tell from none, and taken as none. The fit misses the energies by 0.54 meV per spin, where those energies span 28 meV per spin. With only 7 of the couplings it misses by 0.84, so the others may be standing in for something else, and the results are rough.", "All of one atom's couplings add up to: V1 +26.6, V2 +30.8 meV.", "In the model this order is stable against every small turn, so no spiral, canting or other order lies lower.", "The magnons are from linear spin-wave theory without anisotropy. Their stiffness is the geometric mean of three principal values that run from 21 to 130 meV Å².", "The remaining notes are on the crystal's structure and ground state.", "The crystal lies 9 meV per atom above another structure of this formula, one from our own calculations in space group P2_1/c.", "The magnetic order is undecided, since the lowest states are too close to rank with confidence.", "The gap depends on the order: in r²SCAN+U and on the same k-points, another state, with opposed spins and no net moment, has a gap that is 0.49 eV wider."]}, "run_times": {"this_property": ["r²SCAN+U single point, 2 runs (12 atoms, 160 k-points, spin-polarised): 25 to 30 s each on 4 vCPUs (AMD EPYC).", "r²SCAN+U single point, 23 runs (spin-polarised): from 16 s (24 atoms, 80 k-points) to 52 s (24 atoms, 96 k-points) on 16 vCPUs, summing to 11 min.", "UppASD, classical Heisenberg Monte Carlo temperature scan with the model's ground state and spin waves (4 spins and 22 couplings per cell, supercells of some thousands of spins): 21 s on 16 vCPUs (AMD EPYC).", "Together these used 3.1 vCPU-hours."]}}